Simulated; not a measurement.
{"formula": "Zr3Fe8Al", "space_group": "R3m", "property": "electric field gradients and quadrupole couplings", "method": {"name": "r²SCAN", "program": "dft", "known_error": "In our tests on 74 crystals, none a known magnet or with a U, 83 quadrupole couplings lay typically 10% from the measured ones, but small ones can be far off, and in four salts with nearly degenerate d orbitals Fe's Mössbauer splittings were mostly 1.6 to 3 times too large."}, "notes": ["The gradients are for atoms at rest. Vzz is the tensor's principal value of largest size. A coupling is the size of eQVzz/h, for the isotope's tabulated quadrupole moment Q (Stone, IAEA, INDC(NDS)-0833, 2021). A site's number counts its element's sites in the structure's order.", "The gradients are those of the magnetic state, whose order, uneven filling of the orbitals or slight distortion can give a site a gradient or an asymmetry that the structure's symmetry forbids. Where it makes a site's atoms differ, the largest is given. An NQR line leaves out the hyperfine field of that order, which would split it.", "The remaining notes are on the crystal's structure and ground state.", "r²SCAN puts the magnetic metals Cr, Fe and Co too low in energy beside many of their compounds, so one that has been made can seem unstable, most of all where that element is among its competing phases.", "r²SCAN can give a metal moments that are too large, or that the real one lacks, and can choose the wrong order."], "caution": "Some of these results are doubtful; see the notes after them.", "structure": {"cell": {"a": 4.952, "c": 24.259}, "sites": [["Zr", "3a", 0, 0, 0], ["Zr", "3a", 0, 0, 0.1276], ["Zr", "3a", 0, 0, 0.5064], ["Fe", "3a", 0, 0, 0.3146], ["Fe", "3a", 0, 0, 0.8149], ["Fe", "9b", 0.1672, 0.8328, 0.3973], ["Fe", "9b", 0.1673, 0.8327, 0.8994], ["Al", "3a", 0, 0, 0.6291]], "relaxed_in": "r²SCAN", "starting_structure": "a calculated one from the Materials Project"}, "values": {"sites": {"Zr1": {"Vzz_1e21_V_per_m2": -0.71, "asymmetry": 0.0, "isotope": "91Zr", "quadrupole_coupling_size_MHz": 3.01, "highest_NQR_line_MHz": 0.902}, "Zr2": {"Vzz_1e21_V_per_m2": -0.55, "asymmetry": 0.0, "isotope": "91Zr", "quadrupole_coupling_size_MHz": 2.35, "highest_NQR_line_MHz": 0.706}, "Zr3": {"Vzz_1e21_V_per_m2": 1.46, "asymmetry": 0.0, "isotope": "91Zr", "quadrupole_coupling_size_MHz": 6.2, "highest_NQR_line_MHz": 1.86}, "Fe1": {"Vzz_1e21_V_per_m2": -6.68, "asymmetry": 0.0}, "Fe2": {"Vzz_1e21_V_per_m2": -5.53, "asymmetry": 0.0}, "Fe3": {"Vzz_1e21_V_per_m2": -6.35, "asymmetry": 0.12}, "Fe4": {"Vzz_1e21_V_per_m2": -6.34, "asymmetry": 0.28}, "Al": {"Vzz_1e21_V_per_m2": -0.05, "asymmetry": 0.0, "Vzz_axis": "along c (towards a neighbouring Zr)", "isotope": "27Al", "quadrupole_coupling_size_MHz": 0.171, "highest_NQR_line_MHz": 0.051}}}, "ground_state": {"method": "r²SCAN", "program": "dft", "energy_above_hull_meV_per_atom": 13, "magnetic_order": "ferrimagnetic"}, "notes_on_the_results": {"notes": ["At Al, a coarser mesh of k-points changes the gradient by 13%.", "By Löwdin's projections, Al's p orbital along the axis of Vzz holds 0.90 electrons, and the two across it 0.91 each on average. These counts move charge from anions to cations, so they compare only between sites with like neighbours, and to about 0.03 electron. In our tests an imbalance of under 0.2 electron followed the gradient poorly.", "At Zr1, Zr2, Zr3, Fe1, Fe2, Fe3 and Fe4, a coarser mesh of k-points may change the gradient by up to a quarter, or by 0.04 × 10²¹ V/m² where it is small.", "The remaining notes are on the crystal's structure and ground state.", "Learned potentials relaxed some other structures of this formula and put them higher, and DFT didn't calculate them, so one may still be lower."]}, "run_times": {"this_property": ["r²SCAN single point with electric field gradients, 2 runs (12 atoms, spin-polarised): 39 s (500 k-points) and 84 s (1,323 k-points) on 16 vCPUs (AMD EPYC).", "r²SCAN single point (12 atoms, 512 k-points, spin-polarised): 47 s on 16 vCPUs (AMD EPYC).", "Together these used 45 vCPU-minutes."]}}